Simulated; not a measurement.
{"formula": "BaAl2(P2O7)2", "space_group": "P-1", "property": "point defect", "of": {"defect": "N on O's site", "site": ["O", "2i", 0.3238, 0.3692, 0.2371]}, "method": {"name": "HSE06 supercell at one k-point, with the atoms held where r²SCAN left them after a search in PBEsol, and corrected for its size", "program": "VASP 6.6.1, with our DFT code for the band gap and the permittivities, and pydefect 0.10.1 for the correction"}, "notes": ["Only the nearest neighbours are listed, so longer bonds may be left out.", "The remaining notes are on the crystal's structure and ground state.", "The gap in r²SCAN is typically 20 to 30% too narrow, by our tests."], "caution": "Some of these results are doubtful; see the notes after them.", "values": {"host_band_gap_eV": 7.47, "stable_charges": [3, 2, 1, 0, -1], "transition_levels": [{"charges": "+3/+2", "above_valence_band_eV": 0.06, "below_conduction_band_eV": 7.41}, {"charges": "+2/+1", "above_valence_band_eV": 0.48, "below_conduction_band_eV": 7.0}, {"charges": "+1/0", "above_valence_band_eV": 1.03, "below_conduction_band_eV": 6.44}, {"charges": "0/-1", "above_valence_band_eV": 3.12, "below_conduction_band_eV": 4.35}]}, "structure": {"cell": {"a": 6.041, "b": 6.088, "c": 7.778, "alpha": 96.59, "beta": 102.3, "gamma": 104.67}, "sites": [["Ba", "1a", 0, 0, 0], ["Al", "2i", 0.3775, 0.6907, 0.2293], ["P", "2i", 0.1808, 0.4648, 0.8073], ["P", "2i", 0.4881, 0.2444, 0.3372], ["O", "2i", 0.0747, 0.6762, 0.2627], ["O", "2i", 0.2259, 0.6382, 0.9772], ["O", "2i", 0.2464, 0.6144, 0.6593], ["O", "2i", 0.3238, 0.3692, 0.2371], ["O", "2i", 0.3328, 0.3001, 0.8288], ["O", "2i", 0.4293, 0.0077, 0.2225], ["O", "2i", 0.4789, 0.2409, 0.5271]], "relaxed_in": "r²SCAN", "starting_structure": "a guess, made by putting other elements into another crystal's structure, and relaxing or resizing it with learned potentials"}, "ground_state": {"method": "r²SCAN", "program": "our DFT code", "energy_above_hull_meV_per_atom": 0, "magnetic_order": "none"}, "notes_on_the_results": {"notes": ["Charges from +3 to −1 were calculated, in a supercell of 84 atoms whose images lie 9.6 Å apart. There, at one mean-value k-point, away from Γ, VASP relaxed 17 defect structures with PBEsol, and then, with r²SCAN, the best at each charge that the defect held. A relaxation stops, often at its first step in the second functional, once it is predicted to gain under 4 meV more in the first or 8 meV in the second, and that gain is counted. One that runs out of steps may have up to 50 meV left. The size correction (after Kumagai and Oba) uses a static permittivity of 5.5 to 7.7 by axis. Of three sites it is on the one that is lowest at a charge of −1, by 0.01 and 0.10 eV in PBEsol. Its other charges were started only there, and on another site its levels may differ. Of the seven sites that O has, only three were calculated.", "VASP then ran HSE06 on five of the defect's structures and on the perfect cell, with the atoms held. Those are the states that were stable in r²SCAN or might become so, and the hybrid hasn't tested any other charge. The valence-band top is the perfect cell's highest level, moved by r²SCAN's step from its k-point to the true top, and the gap of 7.5 eV is HSE06's by our DFT code.", "As the Fermi level rises through the gap, the defect's charge goes from +3 to +2, then +1, then 0, then −1. (+3/+2) lies 0.06 eV above the valence-band top and 7.41 eV below the conduction-band bottom. (+2/+1) lies 0.48 eV above the valence-band top and 7.00 eV below the conduction-band bottom. (+1/0) lies 1.03 eV above the valence-band top and 6.44 eV below the conduction-band bottom. (0/−1) lies 3.12 eV above the valence-band top and 4.35 eV below the conduction-band bottom.", "Counting from the valence-band top, the study from r²SCAN's energies, in the same gap, has (+2/+1) at 0.52 eV; (+1/0) at 0.89 eV; (0/−1) at 3.23 eV.", "At a charge of −1, it has 1 P at 1.54 Å and 1 Al at 1.85 Å, where O had 1 P at 1.54 Å and 1 Al at 1.91 Å. At a charge of 0, with one unpaired electron and 80% of the atoms' spin on one N, it has 1 P at 1.62 Å and 1 Al at 1.95 Å, where O had 1 P at 1.54 Å and 1 Al at 1.91 Å. At a charge of +1, it has 1 O at 1.56 Å, 1 P at 1.66 Å and 1 Al at 1.95 Å, where O had 1 P at 1.54 Å and 1 Al at 1.91 Å, and lies 0.7 Å off the site. At a charge of +2, with one unpaired electron and 74% of the atoms' spin on one N, it has 1 O at 1.40 Å and 1 Al at 2.00 Å, where O had 1 P at 1.54 Å and 1 Al at 1.91 Å (of which 1 P is now 1.75 Å away), and lies 0.9 Å off the site. At a charge of +3, it has 1 O at 1.23 Å, where O had 1 P at 1.54 Å and 1 Al at 1.91 Å (of which 1 Al is now 2.83 Å away and 1 P is now 1.75 Å away), and lies 0.6 Å off the site, and one P atom has moved 1.1 Å off its site.", "At a charge of +3, HSE06 leaves a force of 0.9 eV/Å, net of any in the perfect cell, on an atom, so that state might gain up to some tenths of an eV by relaxing.", "That near the valence-band top, and at so high a charge, (+3/+2) may not lie in the gap at all, given the error of the correction for the cell's size.", "In the study in r²SCAN, the last hole at a charge of +3, +2 and +1 is bound hardly more deeply, if at all, than one that traps itself in the perfect crystal, which gains 0.91 eV with its self-interaction avoided. So it may belong or pass to the host, and those charges may not be stable. HSE06 often makes so wide a gap too narrow, by a few tenths of an eV or, in the widest, by over 2 eV, so levels may lie further from one edge or both than is given, and one just inside the true gap may be missed."], "on_the_method": {"known_error": "Only two deep acceptors' levels were checked, which were 0.06 and 0.13 eV deeper than measured."}}, "run_times": {"this_property": ["Our DFT code, r²SCAN single point (21 atoms, 45 k-points): 14 s on 4 vCPUs (AMD EPYC).", "Our DFT code, HSE06 single point with band energies (21 atoms, 18 k-points, bands at 2 k-points): 75 s on 16 vCPUs (AMD EPYC).", "Our DFT code, r²SCAN single point with band energies (21 atoms, 80 k-points, bands at 4 k-points): 8 s on 16 vCPUs (AMD EPYC).", "Our DFT code, r²SCAN DFPT Γ-point phonons, permittivity and Born charges with their ground state (21 atoms, 45 k-points, further k-points of its own for the field's response): 46 s on 16 vCPUs (AMD EPYC).", "pydefect, finite-size charge corrections, 22 runs: 2 to 4 s each on 4 vCPUs (AMD EPYC), summing to 58 s.", "Its runs, timed or not, include those on the perfect crystal, and the semilocal search for the defect's structures."]}}